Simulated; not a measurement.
{"material": "Im-3m Mo(110) on Pnma NiGe(101)", "family": "joints between two conductors", "design": {"substrate": "NiGe", "film": "Mo", "fit": 1}, "method": "One abrupt interface between two stoichiometric slabs in vacuum, at 0 K, with the film strained to the substrate. Indices are on the axes of each space group's standard setting. Each crystal was relaxed beforehand in r²SCAN+rVV10 in VASP. The learned potential PET-MAD ranked its faces and endings, and with D3 chose the arrangement, and but for magnetic metals and some other magnets set the film's thinning and inner displacements and each slab's far face, which DFT holds as they are. r²SCAN+rVV10 in our DFT code (PAW, 480 eV, dipole correction) relaxed up to 6 Å on each side of the interface, and the same atoms of each slab alone, for up to three pairs of endings. The values are those of the pair with the highest work of separation less the cost of its two cuts, which is the potential's less what the bare slabs gain in DFT.", "check_against_measurements": {"summary": "The works were compared with published values for 30 pairs. The 6 pairs of solid elements, whose values rest on estimated surface energies, were 0.27 J/m² off (root mean square), but the 24 of a metal on a carbide, nitride or boride, mostly measured as liquid drops and then raised by 28% (the median by which the solid metals' calculated surface energies exceed their liquids' measured surface tensions), were 1.3 J/m² too high on average, and their differences hardly beat predicting none (1.15 against 1.26 J/m²). The work functions of 41 faces, nearly all of elements, were 0.31 eV off, and 0.11 eV too low on average. Works between other compounds, and the distance, are unchecked. About a fifth of the library was added after this comparison: most of its magnets, ordered alloys and semimetals, every crystal of over 24 atoms, and those with Pr, Nd or a noble gas.", "properties": {"work of separation": {"bar": "missed, with an error in a change of 1.18 J/m², against a bar of 0.45 and 1.44 for predicting no change", "least_change_taken_as_resolved": "1.45 J/m²"}, "contact potential": {"bar": "missed, with an error in a change of 0.41 eV, against a bar of 0.30 and 0.82 for predicting no change", "least_change_taken_as_resolved": "0.45 eV"}}}, "warnings": ["Nothing tests how far the two crystals would react in time, or whether this interface could be grown. Other faces, endings or oxygen contents can give very different values."], "substrate": {"formula": "NiGe", "space_group": "Pnma", "lattice_lengths_A": [5.315, 3.426, 5.777], "face": "(101)", "cells_in_the_ending": 1, "outer_planes_before_relaxing": "Ni₂Ge, Ge at 0.8 Å, Ge at 1.6 Å, Ni₂Ge at 2.4 Å", "on_the_relaxed_bare_face": "each element's outermost atom lies at a depth of 0.0 Å for Ge and 0.2 Å for Ni", "bare_work_function_eV": 4.74}, "film": {"formula": "Mo", "space_group": "Im-3m", "lattice_lengths_A": [3.149, 3.149, 3.149], "face": "(110)", "cells_in_the_ending": 1, "outer_planes_before_relaxing": "Mo, Mo at 2.2 Å", "note": "The lattice lengths are the unstrained crystal's, and the bare levels the strained film's.", "bare_work_function_eV": 4.81}, "fit": "8 cells of Mo(110) on 2 of NiGe(101), with [3-31] along [010], in 53.8 Å² and 96 atoms; the film is strained by +0.9% and −4.9% in the plane and +1.3% along its normal", "values": {"work_of_separation_J_per_m2": 4.16, "shortest_distance_across_A": 2.4, "contact_potential_eV": 0.07}, "standard_errors": {"work_of_separation_J_per_m2": 0.08, "contact_potential_eV": 0.13, "shortest_distance_across_A": 0.05}, "definitions": {"work_of_separation_J_per_m2": "The energy to part the interface into two relaxed slabs, with the film still strained.", "shortest_distance_across_A": "The shortest distance between an atom of the substrate and one of the film.", "contact_potential_eV": "The film's work function less the substrate's, on the bare faces that join.", "standard_errors": "Rough allowances for tied endings, a field in a slab, charge in r²SCAN's bands or a semimetal's gap on the k-mesh. They aren't statistical, and leave out the method's own error."}, "search": ["the learned potential PET-MAD, with D3's dispersion, relaxed 32 placings of 2 pairs of endings, and has a work of separation of 4.34 J/m² for this one", "NiGe ends, before relaxing and in one cell of its face, in Ni₂Ge, Ge at 0.8 Å, Ge at 1.6 Å, Ni₂Ge at 2.4 Å"], "other_endings": ["in the same DFT with NiGe ending in Ge, Ni₂Ge at 0.8 Å, Ni₂Ge at 2.3 Å, which ranks 0.04 J/m² behind: contact potential −0.19 eV and work of separation 4.01 J/m², with a bare work function of 5.00 eV for NiGe and Mo–Ge nearest across (its joined cell's furthest atom, of Ni, moved 1.30 Å; less sure, for a rearranged joined cell)", "another pair of endings ties with the first, in this ranking or in the potential's alone, so its values could have come first"], "bonding": "shortest distance across 2.40 Å (Mo–Ni, the film's atom first); contacts within 1.17 times their covalent radii and 0.7 Å of both atoms' shortest: Mo–Ni 22.3 per nm² at 2.40–3.05 Å, Mo–Ge 16.7 per nm² at 2.53–2.98 Å", "structure": {"cell_A": [[6.851, 0.0, 0.0], [0.0, 7.85, 0.0], [0.0, 0.0, 38.4]], "symbols": "Ni Ni Ge Ge Ge Ge Ni Ni Ni Ni Ge Ge Ge Ge Ni Ni Ni Ni Ge Ge Ge Ge Ni Ni Ni Ni Ge Ge Ge Ge Ni Ni Ni Ni Ge Ge Ge Ge Ni Ni Ni Ni Ge Ge Ge Ge Ni Ni Mo Mo Mo Mo Mo Mo Mo Mo Mo Mo Mo Mo Mo Mo Mo Mo Mo Mo Mo Mo Mo Mo Mo Mo Mo Mo Mo Mo Mo Mo Mo Mo Mo Mo Mo Mo Mo Mo Mo Mo Mo Mo Mo Mo Mo Mo Mo Mo", "substrate_atoms": 48, "positions_from_the_learned_potential_A": [[2.57, 3.75, 7.64], [0.85, 7.66, 7.69], [2.57, 1.44, 7.51], [2.57, 6.05, 8.14], [0.86, 3.99, 9.13], [0.86, 0.8, 9.78], [2.57, 2.42, 9.92], [0.85, 6.31, 9.94], [2.57, 0.19, 11.39], [0.86, 4.07, 11.45], [2.57, 5.72, 11.51], [2.57, 2.52, 12.22], [0.85, 0.43, 13.04], [0.84, 5.08, 13.75], [2.55, 6.73, 13.71], [0.86, 2.77, 13.83], [2.68, 4.55, 15.28], [0.85, 0.58, 15.38], [2.58, 2.24, 15.46], [2.55, 6.86, 15.98], [0.88, 4.75, 16.85], [1.02, 1.48, 17.65], [2.61, 3.39, 17.59], [0.9, 6.92, 17.6], [6.0, 3.75, 7.64], [4.28, 7.66, 7.69], [5.99, 1.44, 7.51], [5.99, 6.05, 8.14], [4.28, 3.99, 9.13], [4.28, 0.8, 9.78], [6.0, 2.42, 9.92], [4.28, 6.31, 9.94], [5.99, 0.19, 11.39], [4.28, 4.07, 11.45], [5.99, 5.72, 11.51], [5.99, 2.52, 12.22], [4.29, 0.44, 13.06], [4.3, 5.11, 13.65], [6.0, 6.75, 13.81], [4.28, 2.78, 13.84], [5.88, 4.56, 15.34], [4.28, 0.61, 15.39], [6.0, 2.23, 15.42], [5.92, 6.91, 16.17], [4.42, 4.88, 17.27], [4.35, 1.7, 17.67], [6.16, 3.19, 17.57], [4.04, 7.21, 17.68], [5.14, 5.09, 30.89], [4.71, 3.62, 28.72], [5.14, 5.09, 26.47], [4.72, 3.63, 24.21], [5.15, 5.09, 21.86], [4.67, 3.63, 19.67], [0.86, 6.07, 30.89], [0.43, 4.6, 28.72], [0.86, 6.07, 26.47], [0.43, 4.6, 24.21], [0.88, 6.06, 21.93], [0.48, 4.65, 19.55], [3.43, 7.05, 30.89], [3.0, 5.58, 28.72], [3.43, 7.05, 26.47], [3.01, 5.58, 24.21], [3.44, 7.02, 21.99], [3.0, 5.6, 19.55], [6.0, 0.18, 30.89], [5.57, 6.56, 28.72], [6.0, 0.18, 26.47], [5.58, 6.56, 24.21], [6.0, 0.16, 22.0], [5.63, 6.57, 19.7], [1.71, 1.16, 30.89], [1.29, 7.54, 28.72], [1.72, 1.16, 26.47], [1.29, 7.54, 24.23], [1.69, 1.17, 22.04], [1.32, 7.63, 19.85], [4.28, 2.15, 30.89], [3.86, 0.67, 28.72], [4.29, 2.15, 26.47], [3.86, 0.67, 24.23], [4.29, 2.16, 22.02], [3.85, 0.63, 19.92], [6.85, 3.13, 30.89], [6.43, 1.65, 28.72], [0.0, 3.13, 26.47], [6.42, 1.66, 24.24], [6.84, 3.14, 21.94], [6.39, 1.71, 19.78], [2.57, 4.11, 30.89], [2.14, 2.63, 28.72], [2.57, 4.11, 26.47], [2.14, 2.65, 24.23], [2.56, 4.12, 21.93], [2.16, 2.6, 19.84]], "relaxed_positions_A": [[2.57, 3.75, 7.64], [0.85, 7.66, 7.69], [2.57, 1.44, 7.51], [2.57, 6.05, 8.14], [0.86, 3.99, 9.13], [0.86, 0.8, 9.78], [2.57, 2.42, 9.92], [0.85, 6.31, 9.94], [2.57, 0.19, 11.39], [0.86, 4.07, 11.45], [2.57, 5.72, 11.51], [2.57, 2.52, 12.22], [0.85, 0.44, 13.01], [0.84, 5.09, 13.73], [2.56, 6.75, 13.76], [0.86, 2.78, 13.84], [2.63, 4.52, 15.27], [0.86, 0.52, 15.33], [2.57, 2.21, 15.45], [2.56, 6.82, 16.05], [0.86, 4.76, 16.91], [1.01, 1.47, 17.63], [2.61, 3.37, 17.59], [0.84, 6.95, 17.63], [6.0, 3.75, 7.64], [4.28, 7.66, 7.69], [5.99, 1.44, 7.51], [5.99, 6.05, 8.14], [4.28, 3.99, 9.13], [4.28, 0.8, 9.78], [6.0, 2.42, 9.92], [4.28, 6.31, 9.94], [5.99, 0.19, 11.39], [4.28, 4.07, 11.45], [5.99, 5.72, 11.51], [5.99, 2.52, 12.22], [4.28, 0.45, 13.02], [4.3, 5.11, 13.68], [6.0, 6.76, 13.81], [4.29, 2.79, 13.85], [5.94, 4.5, 15.31], [4.27, 0.56, 15.34], [6.01, 2.18, 15.43], [5.92, 6.85, 16.15], [4.4, 4.84, 17.25], [4.32, 1.67, 17.68], [6.13, 3.16, 17.58], [4.14, 7.18, 17.66], [5.15, 5.07, 30.98], [4.72, 3.59, 28.81], [5.15, 5.07, 26.56], [4.72, 3.61, 24.27], [5.16, 5.07, 21.93], [4.68, 3.62, 19.71], [0.86, 6.05, 30.98], [0.44, 4.57, 28.81], [0.87, 6.05, 26.56], [0.44, 4.58, 24.27], [0.88, 6.04, 22.01], [0.5, 4.63, 19.59], [3.43, 7.03, 30.98], [3.01, 5.55, 28.81], [3.44, 7.03, 26.56], [3.02, 5.56, 24.27], [3.44, 7.01, 22.06], [3.03, 5.61, 19.61], [6.0, 0.16, 30.98], [5.58, 6.54, 28.81], [6.01, 0.16, 26.56], [5.59, 6.54, 24.28], [6.0, 0.15, 22.05], [5.64, 6.54, 19.72], [1.72, 1.14, 30.98], [1.3, 7.52, 28.81], [1.72, 1.14, 26.56], [1.3, 7.52, 24.29], [1.72, 1.14, 22.1], [1.32, 7.59, 19.9], [4.29, 2.12, 30.98], [3.86, 0.65, 28.81], [4.29, 2.12, 26.56], [3.87, 0.66, 24.3], [4.29, 2.14, 22.06], [3.87, 0.61, 19.94], [6.86, 3.1, 30.98], [6.43, 1.63, 28.81], [0.01, 3.1, 26.56], [6.43, 1.64, 24.3], [6.85, 3.12, 22.0], [6.41, 1.68, 19.81], [2.58, 4.08, 30.98], [2.15, 2.61, 28.81], [2.58, 4.08, 26.56], [2.14, 2.62, 24.29], [2.57, 4.1, 21.99], [2.17, 2.57, 19.85]], "largest_force_eV_per_A": 0.069}, "run_times": ["structure search with the learned potential PET-MAD and D3 (96 atoms): 146 s on 16 vCPUs (AMD EPYC).", "r²SCAN+rVV10 relaxation of a slab in our DFT code, 5 runs (48 to 96 atoms): 38 to 396 s each on 16 vCPUs (AMD EPYC, Intel Xeon).", "r²SCAN+rVV10 single point of a slab in our DFT code, 5 runs (48 to 96 atoms): 62 to 333 s each on 16 vCPUs (AMD EPYC, Intel Xeon)."]}